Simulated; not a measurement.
{"title": "COF₂ replacing OH on (*O)₃Si(OH), on amorphous SiO₂ with 4.1 OH per nm², at site 1", "sort": "exchange of an end group", "process": "chemical etching, by neutral molecules or atoms in a vacuum, with no ions, light or solvent", "equation": "(*O)₃Si(OH) + COF₂(g) → (*O)₃SiF + COF(OH)(g)", "notation": "A star marks an atom that is bound to the rest of the solid, a dot a dangling bond, and (g) one molecule or atom in the gas.", "surface": "amorphous SiO₂ with 4.1 OH per nm². The values are those of this slab's site 1 alone, and a glass's other sites can differ widely, even with the same formula.", "molecules": ["COF₂, carbonyl fluoride"], "series": [{"series": "A molecule breaks one of a surface atom's bonds (the proton's relay: none; the surface: amorphous SiO₂ with 4.1 OH per nm²; the site: 1; the bond: to OH; the atom's end groups: (OH); the atom's bonds to the solid: 3)", "what_changes": "the etchant", "here": "COF₂"}, {"series": "A molecule breaks one of a surface atom's bonds (the etchant: COF₂; the proton's relay: none; the atom's end groups: (OH); the atom's bonds to the solid: 3; the kind of bond: an end group's)", "what_changes": "the surface and its site", "here": "amorphous SiO₂ with 4.1 OH per nm²; site 1; (*O)₃Si(OH); bond to OH"}], "method": {"slab": "The slab was cut from a glass that the learned potential PET-MAD-S 1.6 quenched from the melt, and that r²SCAN+rVV10 relaxed to zero stress. Its lower part is held, and the cut bonds there are capped with H or OH. That potential chose which silanols to condense, and annealed the top, and r²SCAN+rVV10 then chose among several forms. For this record DFT relaxed all but the 34 held atoms of the slab's 101 (Si₂₉H₁₂O₆₀), in a periodic cell of 12.05 by 12.04 Å at 91° (1.45 nm²) that is 27.5 Å high.", "dft": "Plane-wave PAW DFT, with a cutoff of 570 eV (around which the plane waves fade out), the Γ point alone, Gaussian smearing of 0.01 eV and a dipole correction. Each gas is one molecule in a box, at the same cutoff. Structures were converged on r²SCAN+rVV10's own forces, to 0.03 eV/Å unless a doubt says otherwise, by our optimiser, in which a learned potential only chooses the next point. Each energy is then a single point with a search for lower electronic states, magnetic ones included. The values in HSE06-D3(BJ), rev-vdW-DF2, RPBE and ωB97M-V are such single points on r²SCAN+rVV10's structures, and not those methods' own minima or saddles. RPBE has no dispersion term, so can put a state that dispersion binds, as it does a large adsorbed molecule, far too high.", "search": "Paths were searched with the potential PET-MAD (PET-MAD-S 1.6, learned from r²SCAN without spin), with D3(BJ) added. From 1 choice of reacting atoms it relaxed 179 poses with the bonds half made, tried to climb from 26 of them to saddles, and drove the bonds from 16 other starts, and found 14 paths, repeats included. 2 of the lowest paths were then tried in DFT. The record gives one that runs downhill from the gas if there is one, and otherwise the lowest, preferring those without side reactions. Each saddle has a negative curvature in DFT, and was followed down on both sides. A lower path, or another reaction altogether, may exist. Any barrier between the gas and the path's start wasn't searched for in DFT. Beside those counts, a second search from 40 new starts, with another learned potential, offered DFT no further path. The lowest product was also sought by a second search, from new starts.", "clusters": "A value “on a cluster” is the slab's in ωB97M-V, plus the named method's less ωB97M-V's on CH8F2O6Si2, which is cut from each structure around the reacting atoms, with H on its 6 cut bonds. A gas is its own cluster. Those runs are the DFT code's, all-electron and scalar-relativistic, with the functionals in x2c-TZVPPall with added diffuse functions, and with no counterpoise correction. CCSD(T) is on restricted Hartree–Fock orbitals, with a frozen core and frozen natural orbitals, in x2c-TZVPPall, and MP2 adds the step to x2c-QZVPPall with diffuse functions, without extrapolating. Whatever the cluster leaves out, such as most of a molecule's binding by dispersion, stays the hybrid's. As a test of the cut, the change from r²SCAN+rVV10 to ωB97M-V in the barrier differs by 0.01 eV between cluster and slab, or 1% of that value.", "zero_point_terms": "They are harmonic, from the vibrations of 10 atoms at and around the reacting bonds, with all the others held.", "warnings": "The optimiser's points go through the program's interface for dynamics, which can warn of a trajectory's energy whenever the search jumps to an unrelated structure. A real change of electronic state at a given structure shows against its single point, and is then listed as a doubt."}, "known_errors": ["Where 17 saddles from the same search were set against experiments, mostly for small molecules on silicon and metals, r²SCAN+rVV10's energy from the gas was off by 0.38 eV on average (70% of their mean size), and too low in 16. Against seven measured activation energies of eliminations from silanes, halodisilanes and germanes in the gas, r²SCAN+rVV10 with zero-point terms was off by 0.18 eV on average (8%), and missed our mark on the changes between like reactions (0.28 eV off, or about 100% of their mean size). On those molecules ωB97M-V (7%) and CCSD(T) (5%) met our marks. The highest step of one atom's removal didn't predict the measured activation energies of eight whole etches of Si and SiO₂, and missed our mark. Three of those, all by halogens or their atoms, had a stage for which no path to a stable product was found, and the other five were off by 0.8 eV on average (about 80%).", "In a random 44 steps with a whole barrier, a harder search from another seed moved that by a mean 0.04 eV (3%), and lowered no highest saddle by over 0.05 eV, but in two it found only a barrier 0.3 or 0.5 eV (5 or 48%) higher. Of eight with a partial or stray path, it lowered one by 1.05 eV (75% of those barriers' mean). Of 11 with no barrier, it gave a saddle in one. ", "Energies are electronic ones, extrapolated to no smearing, with no zero-point, thermal or entropy terms and no spin–orbit coupling. They hold for this slab and coverage, and the slab's size wasn't varied for this case."], "doubts": ["This is one patch of 1.5 nm² of one glass, whose sites differ from each other and from other patches'. It has strained small rings, and hollows about 5 Å deep."], "reacting_bonds": {"mechanism_searched": "The reacting Si atom gains F, and the O atom from which it parts gains COF.", "site_and_mechanism": "directly", "bonds_to_form": ["Si74–F104", "O98–C102"], "bonds_to_break": ["F104–C102", "Si74–O98"]}, "outcome": "One saddle was found on the path.", "values": [{"quantity": "barrier", "definition": "The energy of the saddle less that of the path's start.", "eV": {"r²SCAN+rVV10": 1.35, "CCSD(T) on a cluster": 1.65, "HSE06-D3(BJ)": 1.5, "rev-vdW-DF2": 1.31, "RPBE": 1.71, "ωB97M-V": 1.53}, "agreement": "The slab's 4 methods with dispersion span 0.22 eV, or 16% of r²SCAN+rVV10's value.", "zero_point_term_to_add_eV": {"r²SCAN+rVV10": -0.07}}, {"quantity": "saddle's energy from the gas", "definition": "The energy of the saddle less that of the reactants apart. It's negative where the saddle lies below the gas's level.", "eV": {"r²SCAN+rVV10": 0.83, "CCSD(T) on a cluster": 1.19, "HSE06-D3(BJ)": 1.07, "rev-vdW-DF2": 0.91, "RPBE": 1.67, "ωB97M-V": 1.06}, "agreement": "The slab's 4 methods with dispersion agree on the sign, and span 0.24 eV, or 29% of r²SCAN+rVV10's value. RPBE, without dispersion, has the same sign as r²SCAN+rVV10.", "zero_point_term_to_add_eV": {"r²SCAN+rVV10": -0.03}}, {"quantity": "reverse barrier", "definition": "The energy of the saddle less that of the path's end.", "eV": {"r²SCAN+rVV10": 1.96, "CCSD(T) on a cluster": 2.28, "HSE06-D3(BJ)": 2.14, "rev-vdW-DF2": 1.94, "RPBE": 2.39, "ωB97M-V": 2.14}, "agreement": "The slab's 4 methods with dispersion span 0.20 eV, or 10% of r²SCAN+rVV10's value.", "zero_point_term_to_add_eV": {"r²SCAN+rVV10": -0.08}}, {"quantity": "adsorption energy", "definition": "The energy of the path's start less that of the reactants apart. It's negative where the gas binds, before it reacts. Only places near the reacting sites were searched.", "eV": {"r²SCAN+rVV10": -0.52, "CCSD(T) on a cluster": -0.46, "HSE06-D3(BJ)": -0.43, "rev-vdW-DF2": -0.41, "RPBE": -0.04, "ωB97M-V": -0.47}, "agreement": "The slab's 4 methods with dispersion agree on the sign, and span 0.11 eV, or 21% of r²SCAN+rVV10's value. RPBE, without dispersion, has the same sign as r²SCAN+rVV10.", "zero_point_term_to_add_eV": {"r²SCAN+rVV10": 0.03}}, {"quantity": "reaction energy", "definition": "The energy of the products apart less that of the reactants apart. It's negative where the step releases energy. The surface after was relaxed from this path's end, and may not be in its lowest form.", "eV": {"r²SCAN+rVV10": -0.72, "CCSD(T) on a cluster": -0.74, "HSE06-D3(BJ)": -0.69, "rev-vdW-DF2": -0.68, "RPBE": -0.73, "ωB97M-V": -0.71}, "agreement": "The slab's 4 methods with dispersion agree on the sign, and span 0.04 eV, or 6% of r²SCAN+rVV10's value. RPBE, without dispersion, has the same sign as r²SCAN+rVV10.", "zero_point_term_to_add_eV": {"r²SCAN+rVV10": 0.02}}, {"quantity": "reaction energy before anything leaves", "definition": "The energy of the path's end less that of the reactants apart.", "eV": {"r²SCAN+rVV10": -1.13, "CCSD(T) on a cluster": -1.09, "HSE06-D3(BJ)": -1.07, "rev-vdW-DF2": -1.04, "RPBE": -0.73, "ωB97M-V": -1.08}, "agreement": "The slab's 4 methods with dispersion agree on the sign, and span 0.09 eV, or 8% of r²SCAN+rVV10's value. RPBE, without dispersion, has the same sign as r²SCAN+rVV10.", "zero_point_term_to_add_eV": {"r²SCAN+rVV10": 0.04}}, {"quantity": "desorption energy of what leaves", "definition": "The energy of the products apart less that of the path's end. It includes the surface's relaxation afterwards, and no barrier to it was searched for.", "eV": {"r²SCAN+rVV10": 0.41, "CCSD(T) on a cluster": 0.35, "HSE06-D3(BJ)": 0.38, "rev-vdW-DF2": 0.36, "RPBE": 0.0, "ωB97M-V": 0.37}, "agreement": "The slab's 4 methods with dispersion agree on the sign, and span 0.05 eV, or 12% of r²SCAN+rVV10's value.", "zero_point_term_to_add_eV": {"r²SCAN+rVV10": -0.02}}], "rate_constants": {"about": "log₁₀ of rates in s⁻¹ over one saddle at one site, by harmonic transition-state theory. Each takes its method's energies, and r²SCAN+rVV10's quantum vibrations of the atoms that the zero-point terms cover, with those under 50 cm⁻¹ raised to that. The spread is that of the methods with dispersion. It isn't the whole error, since tunnelling, other paths, anharmonic motion and the other atoms' entropy are left out. None is given where a barrier is too low for the theory, or from a molecule that the method binds by under 3kT. They haven't been checked against measurements, and aren't rates of growth or etching.", "tables": [{"of": "From the gas over the saddle. It's for a free site and an ideal gas at 1 Torr, and holds while adsorbed molecules mostly desorb again. None is given where they would mostly fill the site.", "rates": [{"celsius": 25, "log10_per_second": {"r²SCAN+rVV10": -13.6, "CCSD(T) on a cluster": -19.7, "HSE06-D3(BJ)": -17.7, "rev-vdW-DF2": -14.9, "RPBE": -27.7, "ωB97M-V": -17.5}, "spread_in_decades": 6.1}, {"celsius": 250, "log10_per_second": {"r²SCAN+rVV10": -7.7, "CCSD(T) on a cluster": -11.2, "HSE06-D3(BJ)": -10.1, "rev-vdW-DF2": -8.5, "RPBE": -15.8, "ωB97M-V": -10.0}, "spread_in_decades": 3.5}, {"celsius": 600, "log10_per_second": {"r²SCAN+rVV10": -4.5, "CCSD(T) on a cluster": -6.5, "HSE06-D3(BJ)": -5.8, "rev-vdW-DF2": -4.9, "RPBE": -9.3, "ωB97M-V": -5.8}, "spread_in_decades": 2.0}]}, {"of": "From the path's start over the saddle. The molecule can desorb instead, so this doesn't rank gases by how readily they react.", "rates": [{"celsius": 25, "log10_per_second": {"r²SCAN+rVV10": -10.2, "CCSD(T) on a cluster": -15.3, "HSE06-D3(BJ)": -12.9, "rev-vdW-DF2": -9.7, "RPBE": null, "ωB97M-V": -13.4}, "spread_in_decades": 5.6}, {"celsius": 250, "log10_per_second": {"r²SCAN+rVV10": -1.1, "CCSD(T) on a cluster": -4.0, "HSE06-D3(BJ)": -2.6, "rev-vdW-DF2": -0.8, "RPBE": null, "ωB97M-V": -2.9}, "spread_in_decades": 3.2}, {"celsius": 600, "log10_per_second": {"r²SCAN+rVV10": 3.7, "CCSD(T) on a cluster": 2.0, "HSE06-D3(BJ)": 2.8, "rev-vdW-DF2": 3.9, "RPBE": null, "ωB97M-V": 2.7}, "spread_in_decades": 1.9}]}, {"of": "Backwards from the path's end over the saddle. The molecule can desorb instead, so this doesn't rank gases by how readily they react.", "rates": [{"celsius": 25, "log10_per_second": {"r²SCAN+rVV10": -20.6, "CCSD(T) on a cluster": -26.1, "HSE06-D3(BJ)": -23.6, "rev-vdW-DF2": -20.4, "RPBE": null, "ωB97M-V": -23.7}, "spread_in_decades": 5.7}, {"celsius": 250, "log10_per_second": {"r²SCAN+rVV10": -7.2, "CCSD(T) on a cluster": -10.3, "HSE06-D3(BJ)": -8.9, "rev-vdW-DF2": -7.0, "RPBE": null, "ωB97M-V": -8.9}, "spread_in_decades": 3.3}, {"celsius": 600, "log10_per_second": {"r²SCAN+rVV10": 0.0, "CCSD(T) on a cluster": -1.8, "HSE06-D3(BJ)": -1.0, "rev-vdW-DF2": 0.1, "RPBE": null, "ωB97M-V": -1.0}, "spread_in_decades": 1.9}]}]}, "notes": ["A separate search over sites and conformers found no product of this equation alone that lies more than 0.05 eV below this path's."], "states": {"about": "All of these are r²SCAN+rVV10's, unless a key names another method. An atom's number is its place in the cell, and a bonded neighbour is any atom within about 1.3 times the sum of the covalent radii, which at a saddle can be a mere contact. Energies count from the surface before the step, with any arriving gas far away. An imaginary wavenumber is from DFT's curvature along a direction that the optimiser's model gave, so its size is a lower limit. Stiff vibrations are the harmonic ones above 1300 cm⁻¹, of the atoms around the reacting bonds alone. A slab's gap and edges are those of the whole thin slab at its k-points, surface states and underside included, so they aren't the material's own. Where a molecule has no bound empty level, its LUMO is a state of its box. The dipole is the whole cell's, and is positive where its positive end is on top.", "in_order": [{"state": "the surface before the step", "is": "a minimum", "lengths_Å": {"Si74–O98": 1.59}, "stiff_vibrations_per_cm": [3479], "bonded_neighbours_Å": {"Si74": "O98 1.59, O77 1.61, O78 1.64, O63 1.65", "O98": "H99 0.98, Si74 1.59"}, "bader_charges_e": {"Si74": 3.35, "O98": -1.49}, "gap_eV": {"r²SCAN+rVV10": 6.22, "HSE06-D3(BJ)": 7.34}, "band_edges_from_the_vacuum_eV": {"r²SCAN+rVV10": {"highest_filled": -8.15, "lowest_empty": -1.93}, "HSE06-D3(BJ)": {"highest_filled": -9.09, "lowest_empty": -1.75}}, "dipole_e_Å": -0.49}, {"state": "the arriving gas", "is": "a molecule of COF₂", "lengths_Å": {"F104–C102": 1.32}, "stiff_vibrations_per_cm": [1957], "bonded_neighbours_Å": {"C102": "O103 1.17, F105 1.32, F104 1.32", "F104": "C102 1.32"}, "bader_charges_e": {"C102": 2.49, "F104": -0.65}, "homo_lumo_gap_eV": {"r²SCAN+rVV10": 7.52, "HSE06-D3(BJ)": 9.08}}, {"state": "the path's start", "is": "a minimum", "energy_eV": -0.52, "lengths_Å": {"Si74–F104": 3.63, "O98–C102": 2.57, "F104–C102": 1.3, "Si74–O98": 1.61}, "stiff_vibrations_per_cm": [1892, 3334], "bonded_neighbours_Å": {"Si74": "O98 1.61, O77 1.61, O78 1.63, O63 1.64", "O98": "H99 0.98, Si74 1.61", "C102": "O103 1.18, F105 1.30, F104 1.30", "F104": "C102 1.30"}, "bader_charges_e": {"Si74": 3.35, "O98": -1.49, "C102": 2.53, "F104": -0.66, "sum over the atoms from the gas": -0.01}, "gap_eV": {"r²SCAN+rVV10": 6.37, "HSE06-D3(BJ)": 7.52}, "dipole_e_Å": -0.35}, {"state": "the saddle", "is": "a saddle", "energy_eV": 0.83, "lengths_Å": {"Si74–F104": 1.93, "O98–C102": 1.46, "F104–C102": 1.73, "Si74–O98": 1.72}, "angles_deg": {"C102–F104–Si74": 89, "O98–Si74–F104": 73, "F104–C102–O98": 85, "Si74–O98–C102": 107}, "imaginary_wavenumber_per_cm": 218, "stiff_vibrations_per_cm": [1407, 1615, 1794], "bonded_neighbours_Å": {"Si74": "O77 1.61, O78 1.63, O63 1.69, O98 1.72, F104 1.93", "O98": "H99 1.13, C102 1.46, Si74 1.72", "C102": "O103 1.20, O98 1.46, F105 1.32, F104 1.73", "F104": "C102 1.73, Si74 1.93"}, "bader_charges_e": {"Si74": 3.36, "O98": -1.3, "C102": 2.33, "F104": -0.71}, "gap_eV": {"r²SCAN+rVV10": 6.23, "HSE06-D3(BJ)": 7.35}, "dipole_e_Å": -0.67, "other_bonds_since_the_reactants": "O96–H99 formed"}, {"state": "the path's end", "is": "a minimum", "energy_eV": -1.13, "lengths_Å": {"Si74–F104": 1.57, "O98–C102": 1.31, "F104–C102": 3.73, "Si74–O98": 3.67}, "stiff_vibrations_per_cm": [1448, 1867, 3220], "bonded_neighbours_Å": {"Si74": "F104 1.57, O77 1.61, O78 1.62, O63 1.63", "O98": "H99 0.99, C102 1.31", "C102": "O103 1.19, O98 1.31, F105 1.35", "F104": "Si74 1.57"}, "bader_charges_e": {"Si74": 3.36, "O98": -1.2, "C102": 2.41, "F104": -0.86}, "gap_eV": {"r²SCAN+rVV10": 6.07, "HSE06-D3(BJ)": 7.31}, "dipole_e_Å": -0.67}, {"state": "the surface after the step", "is": "a minimum", "lengths_Å": {"Si74–F104": 1.58}, "bonded_neighbours_Å": {"Si74": "F104 1.58, O77 1.60, O78 1.61, O63 1.63", "F104": "Si74 1.58"}, "bader_charges_e": {"Si74": 3.36, "F104": -0.86}, "gap_eV": {"r²SCAN+rVV10": 6.24, "HSE06-D3(BJ)": 7.38}, "band_edges_from_the_vacuum_eV": {"r²SCAN+rVV10": {"highest_filled": -8.31, "lowest_empty": -2.07}, "HSE06-D3(BJ)": {"highest_filled": -9.25, "lowest_empty": -1.87}}, "dipole_e_Å": -0.63}, {"state": "the leaving gas", "is": "a molecule of CHO₂F", "lengths_Å": {"O98–C102": 1.33}, "stiff_vibrations_per_cm": [1383, 1890, 3775], "bonded_neighbours_Å": {"O98": "H99 0.97, C102 1.33", "C102": "O103 1.19, O98 1.33, F105 1.33"}, "bader_charges_e": {"O98": -1.14, "C102": 2.41}, "homo_lumo_gap_eV": {"r²SCAN+rVV10": 7.46, "HSE06-D3(BJ)": 8.36}}]}, "structures": {"about": "Positions in Å of the reacting groups and the atoms that hold them, with the vacuum along +z. The minima and saddles are r²SCAN+rVV10's. The slab is periodic in its plane, so two bonded atoms may be printed a cell apart.", "the path's start": "O63 7.13 2.77 13.51; Si74 7.39 1.85 14.85; O77 6.23 0.74 14.94; O78 8.75 0.96 14.82; O96 8.35 5.12 15.63; O98 7.33 2.79 16.15; H99 7.53 3.74 15.99; C102 9.07 2.52 18.03; O103 10.03 2.83 17.41; F104 8.65 1.30 18.20; F105 8.32 3.34 18.71", "the saddle": "O63 7.13 2.74 13.59; Si74 7.38 1.75 14.94; O77 6.09 0.78 14.83; O78 8.72 0.91 14.60; O96 8.39 5.23 15.63; O98 7.39 3.12 15.99; H99 7.78 4.14 15.70; C102 8.07 2.71 17.21; O103 9.25 2.83 17.31; F104 7.61 1.10 16.73; F105 7.22 2.87 18.21", "the path's end": "O63 7.20 2.80 13.56; Si74 7.40 1.81 14.84; O77 6.20 0.75 14.86; O78 8.78 0.94 14.87; O96 7.48 5.10 15.46; O98 4.98 4.56 14.58; H99 5.95 4.67 14.74; C102 4.37 4.86 15.70; O103 4.81 5.19 16.75; F104 7.32 2.62 16.17; F105 3.04 4.75 15.50"}, "run_times": ["search for the step's paths with the learned potential PET-MAD and D3(BJ) (105 atoms): 5,860 s on 16 vCPUs (AMD EPYC).", "starts for a second search with the learned potential PET-MAD and D3(BJ) (105 atoms): 449 s on 8 vCPUs (AMD EPYC).", "searches for saddles and their ends with a learned potential, and not DFT (105 atoms): 31 s on one shared H100.", "r²SCAN+rVV10 relaxation, with the learned potential PET-MAD choosing the steps, 10 runs (100 to 105 atoms): 58 to 163 s each on 16 vCPUs (AMD EPYC, Intel Xeon).", "r²SCAN+rVV10 single point, with a search for lower electronic states, 13 runs (100 to 105 atoms): 63 to 132 s each on 16 vCPUs (AMD EPYC, Intel Xeon).", "r²SCAN+rVV10 relaxation of a molecule in the DFT code, with the learned potential PET-MAD choosing the steps, 3 runs (4 to 5 atoms): 18 to 47 s each on 8 vCPUs (AMD EPYC, Intel Xeon).", "r²SCAN+rVV10 single point of a molecule in the DFT code, with a search for lower electronic states, 3 runs (4 to 5 atoms): 19 to 35 s each on 8 vCPUs (AMD EPYC).", "r²SCAN+rVV10 search for saddles and their ends in the DFT code, with the learned potential PET-MAD choosing the steps (105 atoms): 768 s on 16 vCPUs (AMD EPYC).", "search for the lowest product with the learned potential PET-MAD and D3(BJ) (105 atoms): 471 s on 16 vCPUs (AMD EPYC).", "first guesses at the step's saddles with the learned potential PET-MAD and D3(BJ) (105 atoms): 489 s on 16 vCPUs (AMD EPYC).", "relaxations with a learned potential, and not DFT (100 atoms): 27 s on one shared H100.", "checks of the proposed structures with the learned potential PET-MAD and D3(BJ) (105 atoms): 65 s on 8 vCPUs (AMD EPYC).", "rev-vdW-DF2 single point of a molecule in the DFT code, with a search for lower electronic states, 2 runs (4 to 5 atoms): 10 to 25 s each on 8 vCPUs (AMD EPYC, Intel Xeon).", "RPBE single point of a molecule in the DFT code, with a search for lower electronic states, 2 runs (4 to 5 atoms): 6 to 17 s each on 8 vCPUs (AMD EPYC).", "HSE06-D3(BJ) single point of a molecule in the DFT code, with a search for lower electronic states, 2 runs (4 to 5 atoms): 17 to 33 s each on 8 vCPUs (AMD EPYC).", "ωB97M-V single point of a molecule in the DFT code, with a search for lower electronic states, 2 runs (4 to 5 atoms): 43 to 97 s each on 8 vCPUs (AMD EPYC).", "rev-vdW-DF2 single point, with a search for lower electronic states (101 atoms): 48 s on 16 vCPUs (AMD EPYC).", "RPBE single point, with a search for lower electronic states (101 atoms): 36 s on 16 vCPUs (Intel Xeon).", "HSE06-D3(BJ) single point, with a search for lower electronic states (101 atoms): 22 s on one H100.", "ωB97M-V single point, with a search for lower electronic states (101 atoms): 24 s on one H200.", "rev-vdW-DF2 single points on 4 structures in the DFT code, with a search for lower electronic states (105 atoms): 142 s on 16 vCPUs (AMD EPYC).", "RPBE single points on 4 structures in the DFT code, with a search for lower electronic states (105 atoms): 87 s on 16 vCPUs (AMD EPYC).", "HSE06-D3(BJ) single points on 4 structures in the DFT code, with a search for lower electronic states (105 atoms): 57 s on one H200.", "ωB97M-V single points on 4 structures in the DFT code, with a search for lower electronic states (105 atoms): 122 s on one H200.", "r²SCAN+rVV10 force constants by finite differences in the DFT code, 5 runs (100 to 105 atoms): 362 to 662 s each on 16 vCPUs (AMD EPYC).", "r²SCAN+rVV10 force constants by finite differences in the DFT code, 2 runs (4 to 5 atoms): 56 to 164 s each on 8 vCPUs (AMD EPYC).", "single points of a molecule or a capped cluster in HSE06-D3(BJ), ωB97M-V, r²SCAN+rVV10, in a triple-zeta basis, in the DFT code, 7 runs (4 to 19 atoms): 3 to 23 s each on 8 vCPUs (AMD EPYC, Intel Xeon).", "CCSD(T) of a molecule or a capped cluster in a triple-zeta basis, with MP2 in a quadruple-zeta one, in the DFT code, 2 runs (14 to 15 atoms): 49 to 53 s each on 16 vCPUs (AMD EPYC).", "CCSD(T) of a molecule or a capped cluster in a triple-zeta basis, with MP2 in a quadruple-zeta one, in the DFT code, 2 runs (4 to 5 atoms): 9 to 15 s each on 8 vCPUs (AMD EPYC).", "CCSD(T) of a molecule or a capped cluster in a triple-zeta basis, with MP2 in a quadruple-zeta one, in the DFT code, 3 runs (19 atoms): 62 to 101 s each on 32 vCPUs (AMD EPYC)."]}